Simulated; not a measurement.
{"formula": "TiRhPdCu", "space_group": "F-43m", "property": "plasma frequency and Fermi velocity", "method": {"name": "r²SCAN", "program": "The DFT code and BoltzTraP2 26.3.1", "known_error": "In our tests on 28 metals, its plasma frequencies missed the measured ones by 13% in the median and were mostly too high, most of all in the magnets Fe and FeSn, at 1.7 and 2.6 times the measured."}, "notes": ["BoltzTraP2 interpolated the bands from 328 irreducible k-points. The sums over the Fermi surface are at 300 K, without spin–orbit coupling. The plasma frequency is Drude's, unscreened. All electrons are taken to have one mean free path λ, which isn't calculated. Correlations that make electrons heavier are left out."], "structure": {"cell": {"a": 6.044}, "sites": [["Ti", "4a", 0, 0, 0], ["Rh", "4c", 0.25, 0.25, 0.25], ["Pd", "4d", 0.75, 0.75, 0.75], ["Cu", "4b", 0.5, 0.5, 0.5]], "relaxed_in": "r²SCAN", "starting_structure": "a calculated one from the Alexandria database"}, "values": {"plasma_frequency_eV": 3.43, "rms_fermi_velocity_1e5_m_per_s": 4.06, "resistivity_times_mean_free_path_1e-16_ohm_m2": 18.3}, "ground_state": {"method": "r²SCAN", "program": "dft", "energy_above_hull_meV_per_atom": 40, "magnetic_order": "none"}, "notes_on_the_results": {"notes": ["On their own k-mesh, these sums have 0.38 states per eV and atom at the Fermi level."]}, "run_times": {"this_property": ["r²SCAN single point with band energies, 5 runs (4 atoms, 9×9×9 k-mesh): from 4 s (bands at 56 k-points) to 13 s (bands at 320 k-points) on 4 vCPUs (AMD EPYC), summing to 41 s.", "BoltzTraP2, band interpolation and Boltzmann transport, 3 runs (4 atoms, 3 bands): from 5 s (56 irreducible k-points) to 6 s (328 irreducible k-points) on 4 vCPUs (Intel Xeon), summing to 17 s.", "Together these used 3.9 vCPU-minutes."]}}